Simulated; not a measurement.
{"formula": "Y2CrGaC", "space_group": "P4/mmm", "property": "relaxed structure and formation energy", "method": {"name": "r²SCAN", "program": "dft", "known_error": "On magnetic metals in our tests, it missed measured formation enthalpies by 0.08 eV per atom and volumes by 2% on average. Its competing phases and elements may have used any of our builds. Put on one zero, their energies agreed within 0.13 meV per atom in nine of ten, but about one magnetic run in fifty ended in another state."}, "notes": ["A learned potential took the relaxation's first steps, and DFT finished it. No distortion of lower symmetry was looked for, except any that an order of spins or orbitals brings, so the crystal may be unstable against one.", "The hull is built from a list of measured and predicted phases of these elements, in the same method. Most of those were relaxed by a learned potential and then loosely by DFT, which in a few left the potential's cell as it was.", "In our tests the cohesive energies of 22 transition metals missed by 0.4 eV per atom on average, and a compound carries its elements' errors in proportion.", "The states at the Fermi level are averaged over about 0.1 eV.", "Our list of phases has no other structure of this formula, so none was compared.", "r²SCAN puts the magnetic metals Cr, Fe and Co too low in energy beside many of their compounds, so one that has been made can seem unstable, most of all where that element is among its competing phases. In our tests, the formation energies of CoSb, Co₂P, Zr₂Co, HfCo₂, FeGe, FeSi and Cr₃Si lay about 0.1 to 0.2 eV per atom above measured ones, but those of Pt's alloys with Cr or Fe (CrPt₃, FePt, FePt₃ and Fe₃Pt) lay about as far below.", "r²SCAN can give a metal moments that are too large, or that the real one lacks, and can choose the wrong order."], "structure": {"cell": {"a": 4.958, "c": 3.918}, "sites": [["Y", "2e", 0, 0.5, 0.5], ["Cr", "1a", 0, 0, 0], ["Ga", "1c", 0.5, 0.5, 0], ["C", "1b", 0, 0, 0.5]], "relaxed_in": "r²SCAN", "before_relaxation": {"source": "a calculated one from the Alexandria database", "space_group": "P4/mmm", "cell": {"a": 4.953, "c": 3.9}, "sites": [["Y", "2e", 0, 0.5, 0.5], ["Cr", "1a", 0, 0, 0], ["Ga", "1c", 0.5, 0.5, 0], ["C", "1b", 0, 0, 0.5]]}}, "values": {"formation_energy_eV_per_atom": -0.454, "energy_above_hull_meV_per_atom": 52, "cohesive_energy_eV_per_atom": 4.89, "band_gap_eV": 0.0, "states_at_fermi_level_per_eV_per_atom": 0.45, "unenhanced_sommerfeld_coefficient_mJ_per_K2_per_mol_of_atoms": 1.07, "density_g_per_cm3": 5.37, "volume_Å3_per_atom": 19.27, "magnetic_order": "antiferromagnetic", "kind_of_order_is_decided_in_this_method": true, "net_moment_μB_per_formula_unit": 0.0, "dimensions_of_bonding": 3, "is_polar": false, "nearest_neighbours_Å": {"Cr–C": 1.96, "Y–C": 2.48, "Y–Ga": 3.16}, "neighbours": {"Y": "2 C at 2.48 Å (180° apart), 4 Cr at 3.16 Å, 4 Ga at 3.16 Å and 4 Y at 3.51 Å", "Cr": "2 C at 1.96 Å (180° apart), 8 Y at 3.16 Å and 4 Ga at 3.51 Å", "Ga": "8 Y at 3.16 Å and 4 Cr at 3.51 Å", "C": "2 Cr at 1.96 Å (180° apart) and 4 Y at 2.48 Å [CCr₂Y₄ octahedron]"}, "shortest_distances_of_other_pairs_Å": {"Cr–Cr": 3.92, "Ga–Ga": 3.92}, "lowest_mixture_of_other_formulas": [{"formula": "Y12Cr5C15", "space_group": "P-62m", "share_of_atoms": 0.356, "formation_energy_eV_per_atom": -0.419, "structure_is_by_analogy": true}, {"formula": "YGa", "space_group": "Cmcm", "share_of_atoms": 0.333, "formation_energy_eV_per_atom": -0.764, "structure_is_from": "the Materials Project"}, {"formula": "Y3GaC", "space_group": "Imma", "share_of_atoms": 0.167, "formation_energy_eV_per_atom": -0.612, "structure_is_by_analogy": true}, {"formula": "Cr", "share_of_atoms": 0.144}], "energy_above_that_mixture_meV_per_atom": 52}, "notes_on_the_results": {"notes": ["The formation energy is relative to hcp Y (ferromagnetic in r²SCAN, unlike the real metal; the moments lower that metal by about 40 meV per Y atom), antiferromagnetic bcc Cr, α-Ga and graphite."]}, "run_times": {"relaxation_and_ground_state": ["The learned potential PET-OMat, first guess at the structure, which DFT may not use (5 atoms): 9 s on 4 vCPUs (AMD EPYC).", "r²SCAN single point, 12 runs: from 7 s (5 atoms, 300 k-points, light settings) to 55 s (10 atoms, 448 k-points, spin-polarised) on 4 vCPUs (Intel Xeon), summing to 4.3 min.", "r²SCAN relaxation (5 atoms, 384 k-points, spin-polarised, 5 steps): 30 s on 4 vCPUs (Intel Xeon).", "r²SCAN relaxation, 2 runs (10 atoms, spin-polarised, 5 steps): 10 s (210 k-points) and 11 s (192 k-points) on 16 vCPUs (AMD EPYC).", "r²SCAN single point with band energies (10 atoms, 448 k-points, bands at 138 k-points, spin-polarised): 20 s on 16 vCPUs (Intel Xeon).", "Together these used 31 vCPU-minutes."]}}